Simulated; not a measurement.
{"formula": "EuIn2Sn", "space_group": "P4/mmm", "property": "band gap", "method": {"name": "HSE06, without phonons or spin–orbit coupling", "program": "dft", "known_error": "In our tests HSE06 closed several narrow gaps, of up to 0.3 eV, and an optical one of 0.75 eV. A zero can also be false where the real crystal has a lower symmetry."}, "notes": ["The remaining notes are on the crystal's structure and ground state.", "r²SCAN puts Eu's filled 4f levels too high, which narrows the gap of a compound of divalent Eu or closes it, and its volume can be 5% too small.", "r²SCAN can choose the wrong magnetic order in a metal."], "caution": "The crystal's structure or ground state is in some doubt; see the notes after the results.", "structure": {"cell": {"a": 4.648, "c": 4.872}, "sites": [["Eu", "1a", 0, 0, 0], ["In", "2e", 0, 0.5, 0.5], ["Sn", "1c", 0.5, 0.5, 0]], "relaxed_in": "r²SCAN", "starting_structure": "a calculated one from the Alexandria database"}, "values": {"band_gap_eV": 0.0}, "ground_state": {"method": "r²SCAN", "program": "dft", "energy_above_hull_meV_per_atom": 0, "band_gap_eV": 0.0, "band_gap_with_spin_orbit_eV": 0.0, "magnetic_order": "antiferromagnetic"}, "notes_on_the_results": {"notes": ["The remaining notes are on the crystal's structure and ground state.", "In its magnetic order, a distortion strains the crystal by up to 0.4%, which is averaged out in the structure that is given."]}, "run_times": {"this_property": ["HSE06 single point with band energies, 2 runs (8 atoms, 64 k-points, bands at 10 k-points, spin-polarised): 46 to 54 s each on 16 vCPUs (Intel Xeon).", "PBEsol+U single point, 2 runs (8 atoms, 3×3×3 k-mesh, spin-polarised): 11 to 12 s each on 4 vCPUs (Intel Xeon).", "PBEsol+U search for the lowest filling of the orbitals (8 atoms, 3×3×3 k-mesh, spin-polarised, light settings): 24 s on 4 vCPUs (Intel Xeon).", "Together these used 30 vCPU-minutes."]}}